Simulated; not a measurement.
{"formula": "Ba2Mg3AlSn4", "space_group": "P-4m2", "property": "optical response and colour of a metal", "method": {"name": "r²SCAN", "program": "dft", "known_error": "In our tests on 21 metals, its reflectance near 633 nm missed the measured one by 4 percentage points in the median, but by 19 to 28 in copper, TiN and AuAl₂, and in an earlier test by 38 in VN."}, "notes": ["The spectrum is that of independent particles, without local fields or spin–orbit coupling. The free electrons' damping isn't calculated, but taken as 0.1 eV. The transitions between bands are smeared by 0.1 eV, and their lifetimes, which would smooth peaks and dips, are left out.", "A reflectance is a flat surface's at normal incidence, and the colour is that of its mirror reflection in daylight. They and ε are means over polarisations. The film is free-standing and has that mean ε, and the sunlight is AM1.5G. The sphere is far smaller than the wavelength, and a value for a range is a mean over photon energy.", "The lowest plasmon is taken as the first energy at which ε₁ rises through zero with an ε₂ under 2, or under 5 if that zero is sharp. The strongest peak of energy loss can lie far higher. Over 8 eV ε₁ often grazes zero, so the plasmon can be many eV wide, and another zero could have counted. Its energy hasn't been tested against measurement."], "structure": {"cell": {"a": 4.942, "c": 11.765}, "sites": [["Ba", "2g", 0, 0.5, 0.253], ["Mg", "1a", 0, 0, 0], ["Mg", "2g", 0, 0.5, 0.6297], ["Al", "1b", 0.5, 0.5, 0], ["Sn", "1c", 0.5, 0.5, 0.5], ["Sn", "1d", 0, 0, 0.5], ["Sn", "2g", 0, 0.5, 0.8709]], "relaxed_in": "r²SCAN", "starting_structure": "a calculated one from the Alexandria database"}, "values": {"unscreened_plasma_energy_of_free_electrons_eV": 4.12, "least_unscreened_plasma_energy_over_polarisations_eV": 0.45, "polarisation_of_plasmon_and_onset": "across c", "lowest_plasmon_eV": 11.24, "interband_onset_eV": null, "reflectance_percent": {"450 nm": 57, "550 nm": 53, "633 nm": 47, "650 nm": 47}, "permittivity_at_633_nm": {"ε1": 9.7, "ε2": 18}, "interband_ε2": {"0.5 eV": 19, "0.75 eV": 10, "1 eV": 12, "1.25 eV": 12, "1.5 eV": 12, "2 eV": 18, "3 eV": 17, "5 eV": 4.7}, "colour_CIELAB": {"L*": 77, "a*": -2, "b*": -5, "C*": 6}, "sunlight_absorbed_by_an_opaque_piece_percent": 46, "daylight_through_a_10_nm_film_percent": 20, "width_of_hyperbolic_range_eV": 0.68, "absorption_of_a_small_sphere_in_water_um2_per_um3": {"400 to 700 nm": 11, "700 to 1350 nm": 6.7}, "mean_interband_ε2_from_800_to_2500_nm": 12}, "ground_state": {"method": "r²SCAN", "program": "dft", "energy_above_hull_meV_per_atom": 37, "magnetic_order": "none"}, "notes_on_the_results": {"notes": ["The free electrons' plasma energy is 4.12 eV (5.0 across c and 0.4 along c). The plasmon is given for light polarised across c, where the crystal conducts best. That polarisation's ε₁ first rises through zero at 1.41 eV, but with an ε₂ of 12 that is too damped to count as a plasmon. The lowest zero that is sharp, or has little loss, is the plasmon at 11.24 eV.", "Up to 8 eV, the mean ε₂ of the transitions between bands has a local peak of 23 at 2.4 eV. For light polarised across c, the ε₂ of the transitions between bands is already over 1 at 0.3 eV, the lowest energy that is looked at, so no onset is given. A clear window, in which it stays under 1 just above the plasmon, is looked for only where the plasmon lies under 5 eV.", "At 633 nm, depending on the polarisation, it reflects 45% across c and 51% along c, a contrast of 6 points.", "Between 0.5 and 5 eV, a small sphere of it in water absorbs with its most prominent peak at 1.37 eV, where its cross-section for each volume is 8.9 μm² per μm³ and ε is −1.3 + 12i for the polarisation that absorbs most. By 5 eV that cross-section has risen further, to 107. The sphere's plasmon needs ε₁ near −3.5 and a small ε₂.", "From 0.3 eV, the lowest energy that is looked at, to 0.98 eV the crystal is hyperbolic: ε₁ is negative for one polarisation and positive for another, and in both larger in size than ε₂. The loss matters least at 0.64 eV, where ε is −58 + 25i across c and 24 + 3.4i along c. Its upper end is set by the negative ε₁, and just beyond it ε is −16 + 16i across c."]}, "run_times": {"this_property": ["r²SCAN single point with independent-particle optics (10 atoms, 200 k-points, 145 bands, k·p interpolation between the k-points): 2.5 min on 4 vCPUs (AMD EPYC)."]}}